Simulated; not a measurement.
{"formula": "KI", "space_group": "Fm-3m", "property": "the optical frequencies, with the atoms that move in each", "method": {"name": "lattice dynamics at Γ, starting from the crystal as relaxed in rVV10", "program": "VASP 6.6.1", "run_in": "rVV10", "as_run": ["VASP calculated the vibrations at Γ from displacements in rVV10, for the relaxed crystal."], "in_general": "The harmonic frequencies at the zone centre of the primitive cell are calculated in the ground state's own method and magnetic order, for a metal or an insulator. They leave out the longitudinal shift, anharmonicity and the rest of the zone, so they can't show that a crystal is stable. Against 15 or more crystals' measurements, r²SCAN's and HSE06's highest frequency was typically 2 or 3% off, more if soft. Our DFT code gives the force constants, or VASP the forces on displaced atoms, from which our own scripts take them. The scripts impose the crystal's symmetry and the acoustic sum rule, and find the modes."}, "notes": ["VASP calculated the vibrations at Γ from displacements in rVV10, for the relaxed crystal."], "values": {"lowest_optical_vibration_at_Γ_in_cm⁻¹": 110, "highest_vibration_at_Γ_without_the_longitudinal_shift_in_cm⁻¹": 110}, "structure": {"cell": {"a": 7.011}, "sites": [["K", "4a", 0, 0, 0], ["I", "4b", 0.5, 0.5, 0.5]], "relaxed_in": "rVV10", "starting_structure": "a measured one from the Crystallography Open Database"}, "notes_on_the_results": {"notes": ["Optical vibrations at Γ in cm⁻¹: 110 (×3). Its kinetic energy is 76% K and 24% I. In a polar crystal these are the transverse frequencies.", "Each element's frequency in cm⁻¹, if one of its atoms moved in every primitive cell, all in step, with the other atoms held, as a root mean square over sites and directions: K 96 and I 53. The root mean square of all the frequencies at Γ, with the three acoustic ones as zero, is 77 cm⁻¹."]}, "run_times": {"this_calculation": ["VASP, rVV10 forces in one displaced cell for Γ phonons, 2 runs (2 atoms, 5×5×5 k-mesh): 21 to 23 s each on 16 vCPUs (AMD EPYC)."]}}